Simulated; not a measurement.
{"formula": "Sc2Co5InB2", "space_group": "P4/mbm", "property": "relaxed structure and formation energy", "method": {"name": "r²SCAN", "program": "dft", "known_error": "On magnetic metals in our tests, it missed measured formation enthalpies by 0.08 eV per atom and volumes by 2% on average. Its competing phases and elements may have used any of our builds. Put on one zero, their energies agreed within 0.13 meV per atom in nine of ten, but about one magnetic run in fifty ended in another state."}, "notes": ["A learned potential took the relaxation's first steps, and DFT finished it. No distortion of lower symmetry was looked for, except any that an order of spins or orbitals brings, so the crystal may be unstable against one.", "The hull is built from a list of measured and predicted phases of these elements, in the same method. Most of those were relaxed by a learned potential and then loosely by DFT, which in a few left the potential's cell as it was.", "In our tests the cohesive energies of 22 transition metals missed by 0.4 eV per atom on average, and a compound carries its elements' errors in proportion.", "The states at the Fermi level are averaged over about 0.1 eV.", "A label such as Co1 counts that element's sites, in the structure's order.", "Our list of phases has no other structure of this formula, so none was compared.", "r²SCAN puts the magnetic metals Cr, Fe and Co too low in energy beside many of their compounds, so one that has been made can seem unstable, most of all where that element is among its competing phases. In our tests, the formation energies of CoSb, Co₂P, Zr₂Co, HfCo₂, FeGe, FeSi and Cr₃Si lay about 0.1 to 0.2 eV per atom above measured ones, but those of Pt's alloys with Cr or Fe (CrPt₃, FePt, FePt₃ and Fe₃Pt) lay about as far below.", "r²SCAN can give a metal moments that are too large, or that the real one lacks, and can choose the wrong order."], "caution": "Some of these results are doubtful; see the notes after them.", "values": {"formation_energy_eV_per_atom": -0.385, "energy_above_hull_meV_per_atom": 10, "cohesive_energy_eV_per_atom": 5.03, "band_gap_eV": 0.0, "states_at_fermi_level_per_eV_per_atom": 0.31, "unenhanced_sommerfeld_coefficient_mJ_per_K2_per_mol_of_atoms": 0.72, "density_g_per_cm3": 7.32, "volume_Å3_per_atom": 11.81, "magnetic_order": "ferrimagnetic", "kind_of_order_is_decided_in_this_method": false, "net_moment_μB_per_formula_unit": 0.22, "dimensions_of_bonding": 3, "is_polar": false, "nearest_neighbours_Å": {"Co–B": 2.05, "Sc–B": 2.58, "Co–In": 2.62}, "neighbours": {"Sc": "3 B (1 at 2.58 and 2 at 2.67 Å), 10 Co (2 at 2.68, 4 at 2.75 and 4 at 2.77 Å), 2 Sc at 2.98 Å and 2 In at 3.28 Å", "Co1": "4 B at 2.11 Å, 4 Co at 2.46 Å and 4 Sc at 2.68 Å", "Co2": "2 B at 2.05 Å (94° apart), 2 Co at 2.46 and 2.49 Å, 2 In at 2.62 Å and 4 Sc (2 at 2.75 and 2 at 2.77 Å)", "In": "8 Co at 2.62 Å, 2 In at 2.98 Å and 4 Sc at 3.28 Å", "B": "6 Co (4 at 2.05 and 2 at 2.11 Å) and 3 Sc (1 at 2.58 and 2 at 2.67 Å) [BCo₆Sc₃ tricapped trigonal prism]"}, "lowest_mixture_of_other_formulas": [{"formula": "ScCo2B2", "space_group": "I4/mmm", "share_of_atoms": 0.5, "formation_energy_eV_per_atom": -0.562, "structure_is_by_analogy": true}, {"formula": "Co", "share_of_atoms": 0.258}, {"formula": "Sc11Co4In9", "space_group": "Cmmm", "share_of_atoms": 0.126, "formation_energy_eV_per_atom": -0.494, "structure_is_from": "Alexandria"}, {"formula": "Sc4Co2In5", "space_group": "P2/m", "share_of_atoms": 0.116, "formation_energy_eV_per_atom": -0.44, "structure_is_from": "OQMD"}], "energy_above_that_mixture_meV_per_atom": 10}, "structure": {"cell": {"a": 8.898, "c": 2.984}, "sites": [["Sc", "4g", 0.1765, 0.6765, 0], ["Co", "2c", 0, 0.5, 0.5], ["Co", "8j", 0.0698, 0.2321, 0.5], ["In", "2a", 0, 0, 0], ["B", "4g", 0.3817, 0.8817, 0]], "relaxed_in": "r²SCAN", "before_relaxation": {"source": "a calculated one from the Alexandria database", "space_group": "P4/mbm", "cell": {"a": 8.922, "c": 3.02}, "sites": [["Sc", "4g", 0.1761, 0.6761, 0], ["Co", "2c", 0, 0.5, 0.5], ["Co", "8j", 0.0698, 0.2324, 0.5], ["In", "2a", 0, 0, 0], ["B", "4g", 0.3818, 0.8818, 0]]}}, "notes_on_the_results": {"notes": ["Another order lies about as low in the rougher runs, and the net moment is small, so the kind of order isn't decided.", "The formation energy is relative to hcp Sc (ferromagnetic in r²SCAN, unlike the real metal; the moments lower that metal by about 40 meV per Sc atom), ferromagnetic fcc Co (lower in r²SCAN than its usual form), tetragonal In and α-rhombohedral B."]}, "run_times": {"relaxation_and_ground_state": ["The learned potential PET-OMat, first guess at the structure, which DFT may not use (20 atoms): 13 s on 4 vCPUs (Intel Xeon).", "r²SCAN single point, 2 runs (20 atoms): 15 s (40 k-points, spin-polarised) and 19 s (224 k-points, light settings) on 4 vCPUs (AMD EPYC).", "r²SCAN single point, 81 runs (20 atoms, spin-polarised): from 11 s (224 k-points, light settings) to 73 s (352 k-points) on 16 vCPUs, summing to 40 min.", "r²SCAN relaxation, 5 runs (20 atoms, spin-polarised): from 33 s (162 k-points, 6 steps) to 1.9 min (352 k-points, 5 steps) on 16 vCPUs (AMD EPYC), summing to 5.6 min.", "r²SCAN single point, 6 runs (40 atoms, 128 k-points, spin-polarised, light settings): 80 s to 2.4 min each on 16 vCPUs (AMD EPYC), summing to 11 min.", "r²SCAN single point with band energies (20 atoms, 352 k-points, bands at 166 k-points, spin-polarised): 98 s on 16 vCPUs (AMD EPYC).", "Together these used 16 vCPU-hours."]}}